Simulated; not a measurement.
{"material": "amorphous P₀.₈La₀.₂O₂.₃ on monolayer MoS₂", "family": "amorphous insulators on monolayer channels", "design": {"channel": "MoS2", "host": "P", "guest": "La", "share": 0.2, "nitrogen": 0}, "what": "one cell of amorphous P₀.₈La₀.₂O₂.₃", "formula": "La6O69P24", "method": "Quenched from the melt with the learned potential PET-MAD, which also gave the vibrations, and relaxed with its cell in r²SCAN (our DFT code). The gap with vibrations is from one snapshot, so its difference from the gap at rest is noisy. A gap is at Γ. It passes over one filled level for every 20 anions, and up to as many empty ones that are spread over fewer than ten atoms. The optical permittivity is from r²SCAN in VASP.", "check_against_measurements": {"summary": "This method failed its check, against 20 barriers for holes by photoemission on MoS₂ and WS₂ of one or more layers. A change of insulator was 1.31 eV off (root mean square), where 0.5 was allowed and predicting no change gives 1.28. The values were 1.0 eV off, and the worst, one each of TiO₂ and ZnO, 2.5 eV. Three changes of channel on silica were 0.95 eV off, against 0.57. Six conduction edges by internal photoemission were from 0.4 eV too low to 1.4 eV too high. These figures are from before hydrogen was tethered to the anions in the melt. The channel's gap, which the barrier for electrons subtracts, is unchecked, as are the density, the permittivity and the bonds.", "properties": {}}, "caveats": ["By our own rule, a cell is partly crystallised if its cations' strongest Bragg peak is over half a perfect crystal's. Glassy ones have 0.15 to 0.4 of it, and some lie between.", "The hybrid's gaps of these glasses can miss those of real films by about 2 eV either way. Silica's is 9.9 eV against a measured 8.9 (Afanas'ev and Stesmans, 2000)."], "quench_ps": 14.1, "partly_crystallised": false, "density_g_cm3": 2.59, "optical_permittivity_zz": 2.243, "gap_ev": {"r2scan": 5.215, "hse06": 6.645, "dielectric_dependent_pbe0": 9.401, "dielectric_dependent_pbe0_with_vibrations": 8.878}, "cations": {"La": {"anions_around": 6.333, "median_bond_angstrom": 2.445}, "P": {"anions_around": 4.0, "median_bond_angstrom": 1.551}}, "largest_force_left_ev_angstrom": 0.033, "structure_from_learned_potential": {"lattice_angstrom": [[11.862, 0.0, 0.0], [0.0, 11.862, 0.0], [0.0, 0.0, 11.862]], "sites_fractional": [["O", 0.7013, 0.9612, 0.1897], ["P", 0.8149, 0.4645, 0.521], ["P", 0.7719, 0.0699, 0.2024], ["P", 0.2556, 0.5725, 0.4629], ["O", 0.1356, 0.8193, 0.7143], ["O", 0.3372, 0.525, 0.9066], ["O", 0.0361, 0.0553, 0.4118], ["P", 0.4705, 0.4632, 0.4822], ["La", 0.6872, 0.6551, 0.3314], ["O", 0.2742, 0.8289, 0.8789], ["O", 0.2475, 0.477, 0.7148], ["O", 0.8024, 0.5826, 0.4756], ["P", 0.5878, 0.4369, 0.1172], ["P", 0.9194, 0.1473, 0.7767], ["O", 0.4854, 0.9878, 0.1952], ["O", 0.9344, 0.1089, 0.9087], ["O", 0.8401, 0.1343, 0.4565], ["O", 0.0315, 0.1223, 0.093], ["P", 0.4264, 0.6434, 0.6228], ["O", 0.9672, 0.4422, 0.9153], ["P", 0.1695, 0.782, 0.8298], ["La", 0.4809, 0.8504, 0.8869], ["O", 0.9625, 0.6671, 0.0245], ["O", 0.3312, 0.3095, 0.222], ["O", 0.5389, 0.0611, 0.5422], ["O", 0.8101, 0.4505, 0.6454], ["O", 0.4732, 0.4748, 0.0527], ["O", 0.4568, 0.5159, 0.607], ["O", 0.5822, 0.8606, 0.0536], ["P", 0.4022, 0.0587, 0.1121], ["O", 0.8902, 0.8717, 0.0085], ["O", 0.0895, 0.7769, 0.4506], ["P", 0.7536, 0.7292, 0.788], ["O", 0.7795, 0.5696, 0.0003], ["O", 0.9337, 0.4793, 0.12], ["O", 0.6792, 0.2315, 0.6441], ["O", 0.954, 0.4343, 0.4885], ["P", 0.0498, 0.4802, 0.4182], ["O", 0.5134, 0.7241, 0.5962], ["O", 0.3731, 0.6517, 0.7434], ["O", 0.5937, 0.0701, 0.7526], ["O", 0.3126, 0.6566, 0.5454], ["P", 0.0971, 0.7081, 0.3452], ["O", 0.2248, 0.6391, 0.3568], ["O", 0.3367, 0.4746, 0.4398], ["O", 0.7806, 0.7509, 0.6576], ["La", 0.7577, 0.4239, 0.8462], ["O", 0.6722, 0.9258, 0.6294], ["O", 0.7146, 0.6114, 0.7913], ["La", 0.1507, 0.2273, 0.221], ["O", 0.7234, 0.8097, 0.4594], ["O", 0.4914, 0.6603, 0.9491], ["P", 0.2783, 0.5627, 0.7958], ["O", 0.6274, 0.5348, 0.1848], ["O", 0.4624, 0.1803, 0.1131], ["O", 0.4773, 0.1907, 0.3259], ["O", 0.4669, 0.9222, 0.6947], ["O", 0.8171, 0.0967, 0.0789], ["O", 0.534, 0.5432, 0.4114], ["P", 0.9282, 0.1525, 0.031], ["O", 0.1445, 0.5243, 0.5119], ["O", 0.0899, 0.751, 0.2314], ["O", 0.8367, 0.6497, 0.1955], ["O", 0.683, 0.231, 0.858], ["O", 0.5399, 0.4728, 0.8496], ["P", 0.9855, 0.3939, 0.0285], ["P", 0.9317, 0.1193, 0.371], ["P", 0.6875, 0.1663, 0.751], ["O", 0.8006, 0.0898, 0.7487], ["O", 0.4948, 0.3436, 0.4957], ["La", 0.0548, 0.9412, 0.5745], ["O", 0.8754, 0.0326, 0.2734], ["O", 0.9001, 0.2825, 0.0338], ["P", 0.5577, 0.9935, 0.6454], ["O", 0.4106, 0.0103, 0.9967], ["P", 0.5814, 0.8973, 0.1729], ["O", 0.7077, 0.1654, 0.2485], ["P", 0.4464, 0.2569, 0.2245], ["O", 0.8722, 0.9126, 0.5698], ["O", 0.0079, 0.0822, 0.7142], ["P", 0.7621, 0.8496, 0.5707], ["O", 0.9104, 0.2708, 0.7723], ["O", 0.0963, 0.3547, 0.0732], ["O", 0.6638, 0.3775, 0.0388], ["O", 0.6806, 0.8195, 0.8348], ["O", 0.538, 0.3521, 0.2095], ["O", 0.7509, 0.3806, 0.4498], ["P", 0.9421, 0.7769, 0.9517], ["O", 0.5761, 0.8107, 0.2627], ["O", 0.1098, 0.4027, 0.3421], ["O", 0.1801, 0.645, 0.8297], ["P", 0.8655, 0.5936, 0.0871], ["P", 0.4738, 0.5365, 0.9339], ["La", 0.6461, 0.2109, 0.4457], ["O", 0.0173, 0.5961, 0.3628], ["O", 0.2897, 0.073, 0.1672], ["O", 0.8823, 0.7377, 0.8379], ["O", 0.9672, 0.2215, 0.3043], ["O", 0.0683, 0.8008, 0.9138]]}, "structure_after_r2scan": {"lattice_angstrom": [[11.601, 0.604, 0.235], [0.604, 12.279, -0.053], [0.235, -0.053, 12.101]], "sites_fractional": [["O", 0.7132, 0.9877, 0.1554], ["P", 0.7923, 0.4368, 0.52], ["P", 0.7915, 0.0768, 0.1844], ["P", 0.2395, 0.5619, 0.477], ["O", 0.1279, 0.8145, 0.7254], ["O", 0.346, 0.5344, 0.9181], ["O", 0.039, 0.9882, 0.3988], ["P", 0.4802, 0.4918, 0.4676], ["La", 0.6861, 0.6596, 0.3247], ["O", 0.2628, 0.8325, 0.8846], ["O", 0.2501, 0.4786, 0.741], ["O", 0.75, 0.5438, 0.4665], ["P", 0.5986, 0.4386, 0.1191], ["P", 0.9322, 0.1447, 0.782], ["O", 0.4977, 0.9982, 0.1909], ["O", 0.9773, 0.1175, 0.9057], ["O", 0.8448, 0.0946, 0.4342], ["O", 0.0543, 0.1333, 0.092], ["P", 0.4, 0.6527, 0.6229], ["O", 0.9732, 0.4343, 0.8984], ["P", 0.1611, 0.7856, 0.8405], ["La", 0.4712, 0.8638, 0.8933], ["O", 0.9479, 0.6623, 0.0013], ["O", 0.3318, 0.3228, 0.2266], ["O", 0.5358, 0.0737, 0.5572], ["O", 0.7555, 0.4249, 0.638], ["O", 0.4854, 0.5009, 0.0631], ["O", 0.4679, 0.5383, 0.594], ["O", 0.5968, 0.8734, 0.042], ["P", 0.4118, 0.0753, 0.117], ["O", 0.8574, 0.8626, 0.0162], ["O", 0.0583, 0.7554, 0.4759], ["P", 0.7677, 0.7155, 0.7768], ["O", 0.7617, 0.5744, 0.9965], ["O", 0.9324, 0.4827, 0.0987], ["O", 0.7164, 0.1865, 0.6281], ["O", 0.9391, 0.4486, 0.5253], ["P", 0.0309, 0.4761, 0.4411], ["O", 0.4508, 0.751, 0.592], ["O", 0.3665, 0.6457, 0.7486], ["O", 0.6165, 0.0585, 0.7518], ["O", 0.2758, 0.6426, 0.5651], ["P", 0.0684, 0.6948, 0.368], ["O", 0.2034, 0.6239, 0.3725], ["O", 0.3405, 0.4742, 0.452], ["O", 0.7865, 0.7424, 0.6493], ["La", 0.757, 0.4191, 0.8411], ["O", 0.6352, 0.8953, 0.6204], ["O", 0.7875, 0.5956, 0.7794], ["La", 0.1527, 0.2464, 0.2179], ["O", 0.7426, 0.7978, 0.4579], ["O", 0.4671, 0.6834, 0.968], ["P", 0.2801, 0.5659, 0.8117], ["O", 0.6444, 0.5168, 0.1966], ["O", 0.4716, 0.1876, 0.1166], ["O", 0.4902, 0.207, 0.3242], ["O", 0.4514, 0.9594, 0.7173], ["O", 0.8401, 0.1103, 0.0652], ["O", 0.5037, 0.5824, 0.3934], ["P", 0.9532, 0.1624, 0.0254], ["O", 0.1338, 0.507, 0.5228], ["O", 0.0555, 0.7398, 0.2589], ["O", 0.8295, 0.6516, 0.1802], ["O", 0.6596, 0.244, 0.8272], ["O", 0.5586, 0.5122, 0.8619], ["P", 0.9928, 0.3947, 0.0111], ["P", 0.9493, 0.075, 0.3574], ["P", 0.6976, 0.1561, 0.7453], ["O", 0.815, 0.0877, 0.7863], ["O", 0.5414, 0.3824, 0.4689], ["La", 0.0389, 0.9269, 0.58], ["O", 0.8981, 0.021, 0.2432], ["O", 0.9131, 0.2885, 0.0248], ["P", 0.5504, 0.0019, 0.6546], ["O", 0.4131, 0.0302, 0.0024], ["P", 0.6069, 0.9137, 0.1564], ["O", 0.7292, 0.1713, 0.2433], ["P", 0.4533, 0.2682, 0.2242], ["O", 0.8449, 0.9196, 0.5878], ["O", 0.0178, 0.0788, 0.7065], ["P", 0.7547, 0.8422, 0.5706], ["O", 0.9084, 0.2641, 0.7713], ["O", 0.107, 0.3556, 0.0563], ["O", 0.6732, 0.3773, 0.0332], ["O", 0.6595, 0.778, 0.8219], ["O", 0.5396, 0.3556, 0.1986], ["O", 0.7884, 0.3394, 0.4451], ["P", 0.9251, 0.7798, 0.949], ["O", 0.6205, 0.8343, 0.2477], ["O", 0.0819, 0.3942, 0.3594], ["O", 0.1773, 0.653, 0.8497], ["P", 0.8544, 0.5957, 0.071], ["P", 0.4768, 0.563, 0.9491], ["La", 0.6591, 0.2014, 0.4438], ["O", 0.9932, 0.5894, 0.3866], ["O", 0.2986, 0.0955, 0.1806], ["O", 0.8809, 0.7635, 0.8279], ["O", 0.0038, 0.1752, 0.3192], ["O", 0.0531, 0.8107, 0.9242]]}, "run_times": ["r²SCAN and HSE06 on the channel in our DFT code, 2 runs (3 to 12 atoms): 8 to 30 s each on 16 vCPUs (AMD EPYC, Intel Xeon).", "melt, quench and vibrations of the glass with PET-MAD, 6 runs (99 atoms): 812 to 2,364 s each on 4 vCPUs (AMD EPYC, Intel Xeon).", "r²SCAN relaxation of the glass in our DFT code, 6 runs (99 atoms): 220 to 445 s each on 16 vCPUs (AMD EPYC).", "levels of the glass in our DFT code, once with HSE06 and twice with dielectric-dependent PBE0, 6 runs (99 atoms): 234 to 857 s each on 16 vCPUs (AMD EPYC, Intel Xeon).", "melt and quench of the film with PET-MAD, 16 runs (131 atoms): 2,027 to 2,880 s each on 4 vCPUs (AMD EPYC).", "relaxation of the sheet on the film with PET-MAD and D3, 16 runs (167 atoms): 329 to 934 s each on 4 vCPUs (AMD EPYC).", "r²SCAN+rVV10 relaxation of the stack in our DFT code, 16 runs (167 atoms): 73 to 300 s each on 16 vCPUs (AMD EPYC, Intel Xeon)."]}